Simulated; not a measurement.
{"formula": "GaI", "space_group": "I4/mmm", "property": "relaxed structure and formation energy", "method": {"name": "r²SCAN+rVV10", "program": "our DFT code"}, "notes": ["The values with spin–orbit coupling rest on a further run, with no atom moved. All the others leave it out. In our tests on six compounds, our DFT code and VASP differed by 0.01 eV per atom on average in the coupling's effect on the formation energy.", "The hull is built from a list of measured and predicted phases of these elements, in the same method. Most of those were relaxed by a learned potential and then loosely by DFT, which in a few left the potential's cell as it was."], "caution": "Some of these results are doubtful; see the notes after them.", "values": {"formation_energy_eV_per_atom": -0.249, "energy_above_hull_meV_per_atom": 125, "cohesive_energy_eV_per_atom": 2.49, "band_gap_eV": 1.06, "gap_is_direct": false, "least_direct_gap_eV": 1.72, "density_g_per_cm3": 4.74, "volume_Å3_per_atom": 34.41, "magnetic_order": "none", "formation_energy_with_spin_orbit_eV_per_atom": -0.237, "band_gap_with_spin_orbit_eV": 1.03, "least_direct_gap_with_spin_orbit_eV": 1.68, "dimensions_of_bonding": 3, "is_polar": false, "nearest_neighbours_Å": {"Ga–I": 3.0}, "neighbours": {"Ga": "5 I (1 at 3.00 and 4 at 3.24 Å) and 1 Ga at 3.26 Å", "I": "5 Ga (1 at 3.00 and 4 at 3.24 Å)"}, "lowest_mixture_of_other_formulas": [{"formula": "GaI2", "space_group": "C2/m", "share_of_atoms": 0.75, "formation_energy_eV_per_atom": -0.499, "structure_is_by_analogy": true}, {"formula": "Ga", "share_of_atoms": 0.25}], "energy_above_that_mixture_meV_per_atom": 125}, "structure": {"cell": {"a": 4.56, "c": 13.238}, "sites": [["Ga", "4e", 0, 0, 0.1232], ["I", "4e", 0, 0, 0.3498]], "relaxed_in": "r²SCAN+rVV10", "before_relaxation": {"source": "a calculated one, made by putting other elements into a structure from the Materials Project or the Crystallography Open Database and relaxing it with the learned potential PET-OMat", "space_group": "I4/mmm", "cell": {"a": 4.712, "c": 14.589}, "sites": [["Ga", "4e", 0, 0, 0.1425], ["I", "4e", 0, 0, 0.3495]]}}, "notes_on_the_results": {"notes": ["DFT reaches this structure both by itself and after a learned potential has taken the relaxation's first steps. No distortion of lower symmetry was looked for, except any that an order of spins or orbitals brings, so the crystal may be unstable against one.", "Through its 5 I, Ga shares edges with 8 Ga, and corners with 4 Ga (Ga–I–Ga 167°).", "The crystal's strongest bonds, judged by their lengths, formed layers before its relaxation, and now form a three-dimensional network. A bond that joins them, Ga–Ga, has shortened from 4.16 to 3.26 Å.", "The formation energy is relative to α-Ga and solid I₂.", "Another structure of this formula, one built by analogy with a form of InI, in space group Cmcm, lies 48 meV per atom below the crystal. That structure has a formation energy of −0.297 eV per atom and 31.4 Å³ per atom, and is listed with 4 atoms in its primitive cell. On its own mesh of k-points, that structure's gap is 1.8 eV in r²SCAN+rVV10.", "The GaI₂ in the mixture lies 15 meV per atom below a measured form, which is in space group R3c (COD 1537330).", "No moments survive from a start with parallel spins.", "The band gap is indirect, from a point near k = (0.55, 0, 0) to the zone-boundary point k = (0, 0, 1). The least direct gap lies at a point near k = (0.46, 0, 0). Here k is in the reciprocal axes of the conventional cell.", "At its size, the gap in r²SCAN+rVV10 is typically 20 to 40% too narrow, by our tests, and can be under half the real one."], "on_the_method": {"known_error": "On compounds with a large volume per atom in our tests, it missed measured formation enthalpies by 0.06 eV per atom and volumes by 1.7% on average. Its competing phases and elements may have used any of our builds. Put on one zero, their energies agreed within 0.13 meV per atom in nine of ten, but about one magnetic run in fifty ended in another state."}}, "run_times": {"relaxation_and_ground_state": ["Our DFT code, r²SCAN+rVV10 single point, 3 runs (4 atoms): from 6 s (36 k-points) to 9 s (75 k-points, spin-polarised) on 4 vCPUs (Intel Xeon), summing to 22 s.", "Our DFT code, r²SCAN+rVV10 relaxation, 4 runs (4 atoms): from 7 s (36 k-points, 6 steps) to 11 s (75 k-points, 7 steps) on 4 vCPUs (Intel Xeon), summing to 37 s.", "Our DFT code, r²SCAN+rVV10 single point with band energies, 4 runs (4 atoms, 75 k-points): from 7 s (bands at 22 k-points) to 8 s (bands at 23 k-points) on 4 vCPUs (Intel Xeon), summing to 30 s.", "Our DFT code, r²SCAN+rVV10+SOC single point with band energies (4 atoms, 36 k-points, bands at 10 k-points): 14 s on 4 vCPUs (Intel Xeon).", "Together these used 6.9 vCPU-minutes."]}}